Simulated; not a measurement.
{"formula": "LaFePoO6", "space_group": "P-31c", "property": "electric field gradients and quadrupole couplings", "method": {"name": "r²SCAN+U (U = 2.5 eV on Fe)", "program": "dft", "known_error": "In our tests on 74 crystals, none a known magnet or with a U, 83 quadrupole couplings lay typically 10% from the measured ones, but small ones can be far off, and in four salts with nearly degenerate d orbitals Fe's Mössbauer splittings were mostly 1.6 to 3 times too large."}, "notes": ["The gradients are for atoms at rest. Vzz is the tensor's principal value of largest size. A coupling is the size of eQVzz/h, for the isotope's tabulated quadrupole moment Q (Stone, IAEA, INDC(NDS)-0833, 2021).", "Spin–orbit coupling is left out, which can move the gradients at and beside Po. In our tests it moved some heavy elements' by next to nothing, and Bi's in Bi₂Se₃ by over half.", "We haven't compared a gradient at Po with measurement, so the known error doesn't cover it.", "The gradients are those of the magnetic state, whose order, uneven filling of the orbitals or slight distortion can give a site a gradient or an asymmetry that the structure's symmetry forbids. Where it makes a site's atoms differ, the largest is given. An NQR line leaves out the hyperfine field of that order, which would split it.", "The remaining notes are on the crystal's structure and ground state.", "Nearly all the compounds of Po from which the hull is built are copies of like elements' compounds, so a missing competing phase is likelier than usual.", "In our tests on oxides, the gap in r²SCAN with a U missed measured ones by 0.5 eV on average, and was about as often too wide as too narrow.", "r²SCAN+U can choose the wrong magnetic order, or give one to a crystal that really has none."], "values": {"sites": {"La": {"Vzz_1e21_V_per_m2": -6.81, "asymmetry": 0.0, "Vzz_axis": "along c", "isotope": "139La", "quadrupole_coupling_size_MHz": 33.9, "highest_NQR_line_MHz": 7.27}, "Fe": {"Vzz_1e21_V_per_m2": 1.42, "asymmetry": 0.01}, "Po": {"Vzz_1e21_V_per_m2": 5.46, "asymmetry": 0.0}, "O": {"Vzz_1e21_V_per_m2": 10.4, "asymmetry": 0.45, "isotope": "17O", "quadrupole_coupling_size_MHz": 6.44, "highest_NQR_line_MHz": 1.86}}}, "structure": {"cell": {"a": 5.338, "c": 10.458}, "sites": [["La", "2b", 0, 0, 0], ["Fe", "2c", "1/3", "2/3", 0.25], ["Po", "2d", "2/3", "1/3", 0.25], ["O", "12i", -0.0015, 0.3673, 0.6418]], "relaxed_in": "r²SCAN+U (U = 2.5 eV on Fe)", "starting_structure": "a guess, made by putting other elements into another crystal's structure, with its cell estimated from like compounds, by learned potentials and a fit to DFT's volumes"}, "ground_state": {"method": "r²SCAN+U", "program": "dft", "energy_above_hull_meV_per_atom": 38, "magnetic_order": "antiferromagnetic"}, "run_times": {"this_property": ["r²SCAN+U single point with electric field gradients (36 atoms, 96 k-points, spin-polarised): 25 s on 16 vCPUs (AMD EPYC)."]}}